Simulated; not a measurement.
{"formula": "BiSeI", "space_group": "Pnma", "property": "phonon spectrum", "method": {"name": "harmonic phonons by finite displacements in r²SCAN+rVV10", "program": "The DFT code for the forces and phonopy 4.13 for the interpolation, with our own scripts for the force constants and sums", "known_error": "In our tests of r²SCAN on insulators without moments, the highest optical frequency at Γ, without any longitudinal shift, was typically 1.3% from the measured one (91 crystals) and the entropy at 298 K 1.2% (62), with nine in ten within about 6 and 4%, but one soft polar mode was 30% too low."}, "notes": ["The force constants are from frozen waves at 8 distinct wavevectors, on a superlattice that is at least 8 Å across.", "The LO–TO splitting is from Born charges and ε∞ found by perturbation theory with r²SCAN.", "The optical frequencies at Γ are without the shift of the longitudinal modes.", "The sums over the modes are given whether or not the crystal survives to each temperature, and leave out anharmonicity and thermal expansion.", "An instability between the calculated wavevectors could be missed, as could a weak one to a uniform strain.", "The Debye temperature is that of a Debye spectrum with the same mean frequency, and can lie far from the usual one, which rests on the sound waves.", "The dispersion's lines are in the reciprocal axes of the conventional cell, and run from Γ up to the wave that doubles the primitive cell. A point with * is interpolated, which is least sure for the lowest branches, and can make a real mode imaginary. At ζ = 0 the longitudinal modes have their shift for that direction. On a superlattice under 10 Å across, a low mode with * can be off by half or more, as one was in our test of HfVGe. Here the interpolation may well make the lowest modes too soft.", "Wavevectors q are in the reciprocal axes of the conventional cell.", "The vibrations are calculated without spin–orbit coupling, which can shift them with such heavy atoms.", "The remaining notes are on the crystal's structure and ground state.", "Without spin–orbit coupling, the gap in r²SCAN+rVV10 of a compound of Pb, Bi or Po can be far wider than the real one, as it is in PbTe and Bi₂Te₃.", "With spin–orbit coupling a gap in r²SCAN+rVV10 is usually too narrow, so it needn't be nearer the real one than the gap without."], "caution": "Some of these results are doubtful; see the notes after them.", "structure": {"cell": {"a": 8.795, "b": 4.226, "c": 10.663}, "sites": [["Bi", "4c", 0.1256, 0.25, 0.1285], ["Se", "4c", 0.3313, 0.25, 0.4511], ["I", "4c", 0.0152, 0.25, 0.6735]], "relaxed_in": "r²SCAN+rVV10", "starting_structure": "a measured one from the Crystallography Open Database"}, "values": {"has_imaginary_modes": false, "highest_frequency_cm-1": 194, "optical_frequencies_at_gamma_cm-1": [23, 30, 39, 40, 42, 42, 45, 47, 56, 58, 58, 60, 64, 68, 71, 78, 86, 88, 95, 102, 113, 130, 131, 142, 143, 158, 163, 165, 166, 187, 188, 189, 191], "highest_longitudinal_frequency_at_gamma_cm-1": 194, "frequencies_at_zone_boundary_cm-1": {"q = (1/2, 0, 0)": [16, 16, 19, 19, 32, 32, 44, 44, 44, 44, 52, 52, 58, 58, 63, 63, 69, 69, 79, 79, 99, 99, 105, 105, 131, 131, 142, 142, 160, 160, 166, 166, 188, 188, 192, 192], "q = (0, 0, 1/2)": [18, 18, 18, 18, 29, 29, 44, 44, 47, 47, 56, 56, 58, 58, 62, 62, 66, 66, 79, 79, 100, 100, 110, 110, 131, 131, 143, 143, 160, 160, 171, 171, 189, 189, 190, 190], "q = (1/2, 0, 1/2)": [18, 18, 18, 18, 40, 40, 41, 41, 44, 44, 56, 56, 57, 57, 61, 61, 66, 66, 84, 84, 97, 97, 104, 104, 131, 131, 143, 143, 160, 160, 166, 166, 190, 190, 191, 191], "q = (0, 1/2, 0)": [39, 39, 41, 41, 47, 47, 48, 48, 55, 55, 57, 57, 64, 64, 69, 69, 82, 82, 86, 86, 93, 93, 98, 98, 142, 142, 145, 145, 146, 146, 151, 151, 187, 187, 189, 189], "q = (1/2, 1/2, 0)": [39, 39, 39, 39, 50, 50, 50, 50, 54, 54, 54, 54, 69, 69, 69, 69, 83, 83, 83, 83, 95, 95, 95, 95, 144, 144, 144, 144, 148, 148, 148, 148, 188, 188, 188, 188], "q = (1/2, 1/2, 1/2)": [39, 39, 39, 39, 49, 49, 49, 49, 56, 56, 56, 56, 70, 70, 70, 70, 81, 81, 81, 81, 96, 96, 96, 96, 144, 144, 144, 144, 148, 148, 148, 148, 187, 187, 187, 187], "q = (0, 1/2, 1/2)": [40, 40, 40, 40, 49, 49, 50, 50, 55, 55, 57, 57, 70, 70, 73, 73, 79, 79, 80, 80, 92, 92, 99, 99, 144, 144, 146, 146, 147, 147, 149, 149, 187, 187, 189, 189]}, "dispersion_cm-1": {"(ζ, 0, 0)": {"ζ = 0": [0, 0, 0, 23, 31, 39, 39, 42, 42, 45, 47, 56, 58, 58, 60, 68, 70, 71, 78, 86, 88, 101, 102, 113, 130, 131, 142, 143, 158, 163, 165, 168, 187, 188, 191, 194], "ζ = 1/4*": [8, 9, 19, 21, 28, 36, 40, 43, 45, 45, 49, 55, 58, 58, 60, 68, 69, 70, 78, 81, 94, 101, 102, 110, 131, 131, 142, 143, 158, 163, 164, 167, 188, 188, 191, 193], "ζ = 1/2": [16, 16, 19, 19, 32, 32, 44, 44, 44, 44, 52, 52, 58, 58, 63, 63, 69, 69, 79, 79, 99, 99, 105, 105, 131, 131, 142, 142, 160, 160, 166, 166, 188, 188, 192, 192]}, "(0, ζ, 0)": {"ζ = 0": [0, 0, 0, 23, 30, 39, 39, 42, 42, 45, 56, 58, 58, 60, 65, 68, 71, 78, 86, 88, 94, 95, 102, 113, 130, 142, 143, 158, 163, 165, 165, 166, 187, 188, 189, 191], "ζ = 1/4*": [18, 26, 36, 37, 39, 43, 49, 55, 58, 58, 59, 64, 65, 71, 71, 78, 78, 79, 84, 85, 85, 92, 98, 98, 141, 143, 144, 150, 153, 153, 156, 160, 187, 187, 187, 190], "ζ = 1/2": [39, 39, 41, 41, 47, 47, 48, 48, 55, 55, 57, 57, 64, 64, 69, 69, 82, 82, 86, 86, 93, 93, 98, 98, 142, 142, 145, 145, 146, 146, 151, 151, 187, 187, 189, 189]}, "(0, 0, ζ)": {"ζ = 0": [0, 0, 0, 23, 30, 39, 42, 42, 45, 45, 47, 56, 58, 58, 61, 65, 68, 71, 78, 86, 95, 102, 107, 113, 130, 131, 142, 143, 158, 165, 166, 172, 188, 189, 191, 192], "ζ = 1/4*": [8, 11, 14, 22, 31, 33, 43, 44, 45, 47, 50, 57, 58, 59, 60, 64, 67, 69, 78, 83, 98, 101, 108, 112, 130, 131, 142, 143, 158, 162, 168, 172, 188, 189, 190, 191], "ζ = 1/2": [18, 18, 18, 18, 29, 29, 44, 44, 47, 47, 56, 56, 58, 58, 62, 62, 66, 66, 79, 79, 100, 100, 110, 110, 131, 131, 143, 143, 160, 160, 171, 171, 189, 189, 190, 190]}}, "density_of_states": {"bin_width_cm-1": 10, "percent_of_modes": [0, 2, 3, 7, 9, 11, 8, 8, 8, 8, 2, 0, 0, 2, 12, 6, 2, 0, 10, 2]}, "mean_frequency_cm-1": 96, "mean_frequency_by_element_cm-1": {"Bi": 74, "Se": 143, "I": 70}, "debye_temperature_of_the_mean_frequency_K": 184, "widest_gap_cm-1": 17, "branch_groups": [{"branches": 24, "range_cm-1": [0, 113], "kinetic_energy_percent": {"I": 49, "Bi": 42}}, {"branches": 8, "range_cm-1": [130, 172], "kinetic_energy_percent": {"Se": 83, "Bi": 15}}, {"branches": 4, "range_cm-1": [186, 194], "kinetic_energy_percent": {"Se": 80, "Bi": 19}}], "zero_point_energy_meV_per_atom": 17.8, "vibrational_free_energy_meV_per_atom": {"50 K": 16, "100 K": 6, "200 K": -27, "298 K": -72, "600 K": -254, "1000 K": -556}, "vibrational_entropy_J_per_K_mol_atoms": {"50 K": 11.1, "100 K": 23.5, "200 K": 39.1, "298 K": 48.7, "600 K": 66.0, "1000 K": 78.7}, "isochoric_heat_capacity_J_per_K_mol_atoms": {"50 K": 14.4, "100 K": 20.8, "200 K": 23.7, "298 K": 24.4, "600 K": 24.8, "1000 K": 24.9}, "isochoric_specific_heat_at_298_K_J_per_g_K": 0.176, "mean_on_site_force_constant_N_per_m": {"Bi": 94, "Se": 105, "I": 40}, "rms_displacement_along_one_axis_at_298_K_Å": null, "rms_displacement_along_one_axis_at_0_K_Å": null, "rms_displacement_by_axis_at_298_K_Å": null}, "measured": ["The measured standard entropy is 49.1 ± 1.5 J/(K·mol of atoms), at 298 K, by electromotive force measurements (Qurbanov et al., Condensed Matter and Interphases, 2026).", "The measured highest Raman-active phonon that isn't an LO mode is 181 cm⁻¹, by Raman scattering, on a film (Caño et al., Small, 2025).", "A measured entropy includes any share of the spins and of the conduction electrons, and what expansion adds, which a value at a fixed volume leaves out.", "A measured frequency includes anharmonicity, which a harmonic one leaves out, and a mode that the measurement doesn't see can lie higher.", "Measured on BiSeI (Pnma): highest zone-centre phonon 181 cm⁻¹ (film, Raman).", "Measured: standard entropy 49.53 J/(K·mol of atoms) (298 K, EMF).", "Measured: standard entropy 147.4 J/(mol K) (powder, 298 K, EMF of concentration cells).", "Measured: standard entropy 147.4 J/(mol K), or 49.13 J/(K·mol of atoms) (powder, 298 K, EMF of concentration cells)."], "ground_state": {"method": "r²SCAN+rVV10", "program": "dft", "energy_above_hull_meV_per_atom": 0, "magnetic_order": "none"}, "notes_on_the_results": {"notes": ["No mode is imaginary at the wavevectors that were calculated. Between them the interpolation dips to 7i cm⁻¹ in a few modes, which is probably its own error. Calculated directly at q = (0, 1/8, 0), where it gave 7i, the lowest mode is 10 cm⁻¹.", "The zone's boundary is listed only where a wave doubles the cell. The softest mode there has 62% of its kinetic energy on Bi, 21% on I and 17% on Se, and moves the atoms mostly along b. Bi moves furthest.", "The displacements are unsettled and may be far off, and the sums at 50 to 200 K are less sure than the rest, since they rest on the longest waves, which the interpolation makes too soft."]}, "run_times": {"this_property": ["r²SCAN+rVV10 single point, 2 runs (12 atoms): 22 s (64 k-points) and 26 s (96 k-points) on 4 vCPUs (AMD EPYC).", "r²SCAN+rVV10 single point, 55 runs: from 11 s (12 atoms, 64 k-points) to 6.4 min (96 atoms, 12 k-points) on 16 vCPUs, summing to 50 min.", "r²SCAN DFPT permittivity and Born charges with their ground state (12 atoms, 40 k-points, further k-points of its own for the field's response): 65 s on 16 vCPUs (AMD EPYC).", "phonopy, phonon spectrum and thermal properties from given force constants (12 atoms): 3 s on 4 vCPUs (AMD EPYC).", "phonopy, phonon density of states from given force constants (12 atoms): 2 s on 4 vCPUs (AMD EPYC).", "phonopy, phonon dispersion from given force constants (12 atoms): 2 s on 4 vCPUs (AMD EPYC).", "Together these used 14 vCPU-hours."]}}